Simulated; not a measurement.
{"formula": "BaAu2Sn4", "space_group": "P4_2/mnm", "property": "orbital make-up of the electronic states", "method": {"name": "r²SCAN, with Löwdin's projections of the states", "program": "our DFT code", "known_error": "In our tests on 61 crystals, our DFT code and VASP agreed within 0.05 eV on a centre and 1 point on a share nine times in ten, but another choice of orbitals often changes a share by 10 to 60% of itself, and typically moves a centre by 0.1 eV, or by 0.3 for an early metal's d and 0.7 for a metal's p."}, "notes": ["Our DFT code projects the states on free atoms' orbitals, made orthogonal by Löwdin's method, and our own script averages over energy, so counts and shares are approximate.", "A shell's centre is the mean energy of the middle 80% of its filled states, over all its element's atoms, and its marks are the means around their 10% and 90% points. Its count includes its share of the bonds, so a formally empty shell has one too.", "Energies are from the Fermi level, and states are counted down to −12 eV, or −17 for Ba 5p, Sn 5s and Sn 5p. A shell may have gaps between its marks, so its centre is a mean and needn't be a level. Weight in a distant band can pull a mark far out, and the centre too.", "Densities of states are of both spins, and are converged to about 5%, except beside narrow peaks and in dips. Those at the Fermi level are averaged over about 0.1 eV, so beside a steep edge they take in its tail.", "The rest of the states lies in shells that aren't named, such as most elements' outer s, or in no orbital, as between the atoms. Most metals' empty p shells aren't projected on, so their neighbours' counts and shares take in part of that weight.", "The empty d shell of Ba is projected on for the shares, and not for the counts.", "The d shell of Ba is wide enough to take in part of the neighbours' states, so its weight at the Fermi level can be too high.", "These states are calculated without spin–orbit coupling, which would split Au 5d, Ba 5p and Sn 5p.", "The remaining notes are on the crystal's structure and ground state.", "r²SCAN puts grey tin, the reference for Sn, about 0.1 eV per atom too far below white tin, the metal (against the real difference in Mehl et al., arXiv:2010.07168). So a metal's formation energy can be about 0.1 eV too high for each Sn atom, as our fit to measured intermetallics also finds, with a wide scatter. That changes its energy above the hull only where elemental Sn is a competing phase."], "values": {"filled_shells": {"Ba 5p": {"electrons_per_atom": 6.0, "centre_eV": -13.98, "lower_mark_eV": -14.1, "upper_mark_eV": -13.7}, "Au 5d": {"electrons_per_atom": 9.7, "centre_eV": -4.91, "lower_mark_eV": -5.9, "upper_mark_eV": -3.7}, "Sn 5s": {"electrons_per_atom": 1.7, "centre_eV": -6.86, "lower_mark_eV": -9.9, "upper_mark_eV": -1.8}, "Sn 5p": {"electrons_per_atom": 2.7, "centre_eV": -3.24, "lower_mark_eV": -7.8, "upper_mark_eV": -0.5}}, "states_at_the_fermi_level_per_eV_per_atom": 0.48, "mean_states_per_eV_per_atom_in_ranges_from_the_fermi_level": {"−1.5 to 0 eV": 0.45, "−0.3 to 0 eV": 0.53, "0 to 0.3 eV": 0.44, "0 to 1.5 eV": 0.45}, "shares_at_the_fermi_level_percent": {"Sn 5p": 57, "Ba 5d": 17, "Sn 5s": 9, "Au 5d": 4, "the rest": 13}, "states_at_the_fermi_level_per_eV_per_atom_of_its_element": {"Ba 5d": 0.57, "Au 5d": 0.075, "Sn 5s": 0.072, "Sn 5p": 0.48}}, "structure": {"cell": {"a": 8.966, "c": 4.617}, "sites": [["Ba", "2a", 0, 0, 0], ["Au", "4f", 0.2856, 0.2856, 0], ["Sn", "8i", 0.1716, 0.5806, 0]], "relaxed_in": "r²SCAN", "starting_structure": "a calculated one from the Alexandria database"}, "ground_state": {"method": "r²SCAN", "program": "our DFT code", "energy_above_hull_meV_per_atom": 116, "magnetic_order": "none"}, "notes_on_the_results": {"notes": ["Within 1.5 eV of the Fermi level the density of states, per eV and atom and averaged over about 0.1 eV, is highest (0.59) at +1.45 eV. Within 1.5 eV of the Fermi level it is lowest (0.31) at −1.05 eV."]}, "run_times": {"this_property": ["Our DFT code, r²SCAN single point with density of states, 2 runs (14 atoms, 128 k-points, 896-point k-mesh for the density of states): 30 to 64 s each on 16 vCPUs.", "Of these, the runs added for the analysis of the shells (methods run: r²SCAN) used 8.0 vCPU-minutes.", "Of these, the runs added for the analysis of the Fermi level (methods run: r²SCAN) used 17 vCPU-minutes.", "A calculation may also rest on runs that weren't added for it."]}}